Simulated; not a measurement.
{"formula": "BiScO3", "space_group": "C2/m", "property": "lattice thermal conductivity", "of": {"temperature_K": 300}, "method": {"name": "harmonic phonons by finite displacements in r²SCAN", "program": "Our DFT code for the forces and phonopy 4.13 for the interpolation, with our own scripts for the force constants and sums", "known_error": "In our tests of r²SCAN, 11 of 136 crystals with a measured structure had an imaginary mode, and in 7 crystals whose lowest mode was at 20i to 73i cm⁻¹, VASP's lay within 9 cm⁻¹ of it."}, "notes": ["The vibrations are calculated without spin–orbit coupling, which can shift them with such heavy atoms.", "The remaining notes are on the crystal's structure and ground state.", "With spin–orbit coupling a gap in r²SCAN is usually too narrow, so it needn't be nearer the real one than the gap without."], "caution": "Some of these results are doubtful; see the notes after them.", "values": {"conductivity_W_per_m_K": null}, "structure": {"cell": {"a": 11.039, "b": 3.971, "c": 6.573, "beta": 97.07}, "sites": [["Bi", "4i", 0.124, 0, 0.3504], ["Sc", "4i", 0.3658, 0, 0.0815], ["O", "4i", 0.1651, 0, 0.0093], ["O", "4i", 0.3167, 0, 0.3782], ["O", "4i", 0.4475, 0, 0.8021]], "relaxed_in": "r²SCAN", "starting_structure": "a calculated one from the Alexandria database"}, "ground_state": {"method": "r²SCAN", "program": "our DFT code", "energy_above_hull_meV_per_atom": 38, "magnetic_order": "none"}, "notes_on_the_results": {"notes": ["No conductivity was calculated, since the Boltzmann equation needs every phonon to be real.", "There are imaginary modes at 4 of the 6 wavevectors that were calculated. The lowest calculated mode is 44i cm⁻¹ at Γ. It has 82% of its kinetic energy on Bi and 18% on O, and moves the atoms mostly along b. O moves furthest. So the crystal would distort at 0 K, unless zero-point motion prevents it. Heat can make such a structure stable, which harmonic phonons can't show.", "The remaining notes are on the crystal's structure and ground state.", "Another structure of this formula, one from the Materials Project in space group C2/c, lies 13 meV per atom below the crystal.", "Without spin–orbit coupling, a wide gap in r²SCAN of an oxide of Bi is typically within about 10% of the measured edge of absorption."]}, "run_times": {"this_property": ["Our DFT code, r²SCAN single point, 21 runs (10 atoms, 128 k-points): 13 to 24 s each on 4 vCPUs (AMD EPYC), summing to 6.1 min.", "Our DFT code, r²SCAN single point, 62 runs (20 atoms, 64 k-points): 10 to 23 s each on 16 vCPUs (AMD EPYC), summing to 14 min.", "Our DFT code, r²SCAN DFPT permittivity and Born charges with their ground state (10 atoms, 72 k-points, further k-points of its own for the field's response): 11 s on 16 vCPUs (AMD EPYC).", "phonopy, phonon spectrum and thermal properties from given force constants (10 atoms): 4 s on 4 vCPUs (AMD EPYC).", "phonopy, phonon density of states from given force constants (10 atoms): 3 s on 4 vCPUs (AMD EPYC).", "Together these used 4.1 vCPU-hours."]}}